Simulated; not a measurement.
{"series": "A metal's adatom takes a ligand from the terrace and desorbs (the metal and its face: Ru on Ru(0001); the element that it takes: O; its other ligands, which are O atoms: 0; the atoms of that element on the cell's terrace: 9)", "what_changes": "the atoms of that element that it already has", "about": "These values are gathered from the members' own records, and the series may have further members that aren't given here. A pair of members is compared in the methods that have both. The methods disagree on it if two put it in opposite orders, each by more than any stated margin, and it's otherwise too close to tell if one is within that margin. Signs are counted likewise. A percentage is null where the mean size is within the margin. Agreement between methods doesn't show that they're right.", "quantities": [{"quantity": "the barrier to the ligand's uptake, from the lowest earlier minimum, in eV", "methods_and_checks": ["Plane-wave PAW DFT on slabs in the DFT code, with no zero-point terms. A learned potential proposed the structures, r²SCAN+rVV10 converged them, and any other method is a single point on those. This sort of step hasn't been checked against measurements. In a related check of 14 measured bonds of H, O, Cl and I atoms to metals, r²SCAN+rVV10 overbound by a mean 12% (28% in the four with a halogen), where RPBE erred by 5%. RPBE has no dispersion term, so can put a state that dispersion binds, as it does a large adsorbed molecule, far too high. The methods' agreement is therefore also counted without it. Each member's path starts from just one arrangement. So a difference of several tenths of an eV, or as much as a barrier itself, may only reflect the side from which the ligand comes, or a missed path."], "members": [{"member": "1", "note": "Its own record lists a doubt. Its path ends 0.23 eV above the lowest adsorbed product found.", "r²SCAN+rVV10": 0.52, "rev-vdW-DF2": 0.48, "RPBE": 0.48}, {"member": "2", "note": "Its own record lists a doubt. It counts from a form of the surface 0.24 eV below the prepared one. Its path ends 0.33 eV above the lowest adsorbed product found.", "r²SCAN+rVV10": 0.56, "rev-vdW-DF2": 0.51, "RPBE": 0.49}, {"member": "3", "note": "Its own record lists a doubt. Its saddle is very loose, or another motion's. The barrier's saddle is that of a move before the uptake, with the new bond's atoms still 3.0 Å apart. The new bond forms over another saddle than the barrier's, which r²SCAN+rVV10 puts at +0.75 eV from the surface before the step.", "r²SCAN+rVV10": 0.79, "rev-vdW-DF2": 0.8}]}, {"quantity": "the reaction energy of the ligand's uptake, to the lowest adsorbed product found, in eV", "methods_and_checks": ["Plane-wave PAW DFT on slabs in the DFT code, with no zero-point terms. A learned potential proposed the structures, r²SCAN+rVV10 converged them, and any other method is a single point on those. This sort of step hasn't been checked against measurements. In a related check of 14 measured bonds of H, O, Cl and I atoms to metals, r²SCAN+rVV10 overbound by a mean 12% (28% in the four with a halogen), where RPBE erred by 5%. RPBE has no dispersion term, so can put a state that dispersion binds, as it does a large adsorbed molecule, far too high. The methods' agreement is therefore also counted without it."], "members": [{"member": "1", "note": "Its own record lists a doubt.", "r²SCAN+rVV10": -0.52, "rev-vdW-DF2": -0.51, "RPBE": -0.56}, {"member": "2", "note": "Its own record lists a doubt. It counts from a form of the surface 0.24 eV below the prepared one.", "r²SCAN+rVV10": 0.16, "rev-vdW-DF2": 0.14, "RPBE": 0.13}, {"member": "3", "note": "Its own record lists a doubt.", "r²SCAN+rVV10": 0.53}]}, {"quantity": "the desorption energy of the lowest adsorbed product found, in eV", "methods_and_checks": ["Plane-wave PAW DFT on slabs in the DFT code, with no zero-point terms. A learned potential proposed the structures, r²SCAN+rVV10 converged them, and any other method is a single point on those. This sort of step hasn't been checked against measurements. In a related check of 14 measured bonds of H, O, Cl and I atoms to metals, r²SCAN+rVV10 overbound by a mean 12% (28% in the four with a halogen), where RPBE erred by 5%. RPBE has no dispersion term, so can put a state that dispersion binds, as it does a large adsorbed molecule, far too high. The methods' agreement is therefore also counted without it."], "members": [{"member": "1", "note": "Its own record lists a doubt.", "r²SCAN+rVV10": 4.09, "rev-vdW-DF2": 3.8, "RPBE": 2.74}, {"member": "2", "note": "Its own record lists a doubt.", "r²SCAN+rVV10": 3.86, "rev-vdW-DF2": 3.41, "RPBE": 2.12}, {"member": "3", "note": "Its own record lists a doubt.", "r²SCAN+rVV10": 3.49, "rev-vdW-DF2": 2.84, "RPBE": 1.14}], "agreement": {"margin": 0.03, "all methods but RPBE": {"on_each_member's_sign": {"agree": 3, "disagree": 0}, "on_each_pair's_order": {"agree": 3, "disagree": 0}}, "all methods": {"on_each_member's_sign": {"agree": 3, "disagree": 0}, "on_each_pair's_order": {"agree": 3, "disagree": 0}}, "rev-vdW-DF2 against r²SCAN+rVV10": {"on_each_member's_sign": {"agree": 3, "disagree": 0}, "on_each_pair's_order": {"agree": 3, "disagree": 0}, "mean_difference": -0.463, "mean_absolute_difference_as_percent_of_the_mean_size": 12.2, "mean_absolute_difference_in_changes_between_members_as_percent_of_their_mean_size": 60.0}, "RPBE against r²SCAN+rVV10": {"on_each_member's_sign": {"agree": 3, "disagree": 0}, "on_each_pair's_order": {"agree": 3, "disagree": 0}, "mean_difference": -1.81, "mean_absolute_difference_as_percent_of_the_mean_size": 47.6, "mean_absolute_difference_in_changes_between_members_as_percent_of_their_mean_size": 166.7}}}, {"quantity": "the reaction energy, to the product in the gas, in eV", "methods_and_checks": ["Plane-wave PAW DFT on slabs in the DFT code, with no zero-point terms. A learned potential proposed the structures, r²SCAN+rVV10 converged them, and any other method is a single point on those. This sort of step hasn't been checked against measurements. In a related check of 14 measured bonds of H, O, Cl and I atoms to metals, r²SCAN+rVV10 overbound by a mean 12% (28% in the four with a halogen), where RPBE erred by 5%. RPBE has no dispersion term, so can put a state that dispersion binds, as it does a large adsorbed molecule, far too high. The methods' agreement is therefore also counted without it."], "members": [{"member": "1", "note": "Its own record lists a doubt.", "r²SCAN+rVV10": 3.58, "rev-vdW-DF2": 3.29, "RPBE": 2.17}, {"member": "2", "note": "Its own record lists a doubt. It counts from a form of the surface 0.24 eV below the prepared one.", "r²SCAN+rVV10": 4.02, "rev-vdW-DF2": 3.54, "RPBE": 2.25}, {"member": "3", "note": "Its own record lists a doubt.", "r²SCAN+rVV10": 4.02, "rev-vdW-DF2": 3.39}]}]}